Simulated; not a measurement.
{"formula": "Fe2CoIr9", "space_group": "P4/mmm", "property": "a calculation that gave no result", "of": {"calculation": "magnetocrystalline anisotropy", "settings": {"functional": "r2SCAN", "self-consistent": false}}, "method": {"name": "magnetocrystalline anisotropy, for the crystal as relaxed in r²SCAN", "program": "dft"}, "notes": ["The remaining notes are on the crystal's structure and ground state.", "r²SCAN puts the magnetic metals Cr, Fe and Co too low in energy beside many of their compounds, so one that has been made can seem unstable, most of all where that element is among its competing phases.", "r²SCAN can give a metal moments that are too large, or that the real one lacks, and can choose the wrong order."], "structure": {"cell": {"a": 3.809, "c": 11.338}, "sites": [["Fe", "2g", 0, 0, 0.3333], ["Co", "1a", 0, 0, 0], ["Ir", "1c", 0.5, 0.5, 0], ["Ir", "2e", 0, 0.5, 0.5], ["Ir", "2h", 0.5, 0.5, 0.3327], ["Ir", "4i", 0, 0.5, 0.1655]], "relaxed_in": "r²SCAN", "starting_structure": "a calculated one from the Alexandria database"}, "ground_state": {"method": "r²SCAN", "program": "dft", "energy_above_hull_meV_per_atom": 43, "magnetic_order": "antiferromagnetic"}, "notes_on_the_results": {"notes": ["The anisotropy is not settled, since the finest k-mesh gives K = −1.66 MJ/m³, but only to within about 0.63. Spin–orbit coupling is added to the collinear state by second variation. In r²SCAN the spin moments within atomic spheres are Fe ±3.23, Co ±2.10 μB. The magnetic atoms are taken to be those of Fe and Co. The finest k-mesh has 3,456 points, with 180 empty bands and a smearing of 0.1 eV."]}, "run_times": {"this_calculation": ["r²SCAN single point with force-theorem magnetic anisotropy, 3 runs (24 atoms, 128 k-points, spin-polarised): from 76 s to 26 min (1,024-point k-mesh for the non-self-consistent bands) on 16 vCPUs, summing to 47 min.", "pymatgen, Ewald sums of magnetic dipoles: 1 s on 4 vCPUs (Intel Xeon).", "Together these used 12 vCPU-hours."]}}